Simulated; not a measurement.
{"formula": "Ca2TaMoO6", "space_group": "C2/m", "property": "infrared spectrum", "method": {"name": "r²SCAN+U (U = 2.7 eV on Mo), from the harmonic vibrations at Γ and the Born charges, with those charges from Berry phases, and with the electronic permittivity in HSE06", "program": "dft", "known_error": "In our tests of r²SCAN on 200 measured infrared and Raman lines of 41 crystals, half of the frequencies were within 1.6% and nine in ten within 7%, soft ones worst, but no intensity was compared with a measurement; none of those tests was on a magnet."}, "notes": ["In our tests HSE06's electronic permittivity was 5% below the measured one in MnO, and 7 to 25% below PBEsol+U's in four oxides.", "By symmetry, the optical modes are 7Ag + 5Bg, seen in Raman spectra alone; and 6Au + 9Bu, seen in infrared spectra alone.", "Only a few kinds of bond are examined in naming a mode's motion, so it may also stretch others.", "The magnetic order has less symmetry than the atoms, and the modes are averaged over its domains, so any splitting that it causes is left out.", "The lines are at their harmonic, transverse frequencies. Stability away from Γ wasn't calculated. Intensities are areas, averaged over directions and for a mole of the formula as it's written. A relative one has the largest as 100, and is null where symmetry forbids the line. Brackets give the direction of the field that is absorbed. Only the main shares of the kinetic energy are given.", "The values leave out spin–orbit coupling.", "The remaining notes are on the crystal's structure and ground state.", "The gap in r²SCAN+U may be too narrow, but a U on Mo or W can also open a gap in a crystal that is really a metal.", "r²SCAN+U can choose the wrong magnetic order, or give one to a crystal that really has none."], "structure": {"cell": {"a": 9.623, "b": 5.62, "c": 5.602, "beta": 125.07}, "sites": [["Ca", "4i", 0.2506, 0, 0.7721], ["Ta", "2a", 0, 0, 0], ["Mo", "2d", 0, 0.5, 0.5], ["O", "4i", 0.2396, 0, 0.3476], ["O", "8j", 0.0605, 0.2446, 0.8203]], "relaxed_in": "r²SCAN+U (U = 2.7 eV on Mo)", "starting_structure": "a calculated one from the Alexandria database"}, "values": {"infrared_active_lines": 15, "strongest_line_cm-1": 558, "its_intensity_km_per_mol": 2213, "total_intensity_km_per_mol": 11775, "highest_polar_longitudinal_frequency_cm-1": 766, "lines": [{"frequency_cm-1": 96, "symmetry": "Au (∥ b)", "relative_intensity": 24, "raman_active": false, "kinetic_energy": "Ca 56%, O 40%"}, {"frequency_cm-1": 110, "symmetry": "Bg", "relative_intensity": null, "raman_active": true, "kinetic_energy": "O 72%, Ca 28%"}, {"frequency_cm-1": 124, "symmetry": "Bg", "relative_intensity": null, "raman_active": true, "kinetic_energy": "O 70%, Ca 30%"}, {"frequency_cm-1": 187, "symmetry": "Bu (⊥ b)", "relative_intensity": 10, "raman_active": false, "kinetic_energy": "Ca 74%"}, {"frequency_cm-1": 203, "symmetry": "Ag", "relative_intensity": null, "raman_active": true, "kinetic_energy": "Ca 100%"}, {"frequency_cm-1": 225, "symmetry": "Bg", "relative_intensity": null, "raman_active": true, "kinetic_energy": "O 60%, Ca 40%"}, {"frequency_cm-1": 226, "symmetry": "Bu (⊥ b)", "relative_intensity": 2, "raman_active": false, "kinetic_energy": "Ca 72%, Ta 21%"}, {"frequency_cm-1": 231, "symmetry": "Ag", "relative_intensity": null, "raman_active": true, "kinetic_energy": "Ca 93%"}, {"frequency_cm-1": 242, "symmetry": "Au (∥ b)", "relative_intensity": 3, "raman_active": false, "kinetic_energy": "O 62%, Ca 20%"}, {"frequency_cm-1": 244, "symmetry": "Bu (⊥ b)", "relative_intensity": 39, "raman_active": false, "kinetic_energy": "Ta 41%, O 29%, Mo 27%"}, {"frequency_cm-1": 251, "symmetry": "Au (∥ b)", "relative_intensity": 0, "raman_active": false, "kinetic_energy": "O 36%, Ta 33%, Mo 28%"}, {"frequency_cm-1": 255, "symmetry": "Bu (⊥ b)", "relative_intensity": 14, "raman_active": false, "kinetic_energy": "Mo 57%, Ta 24%"}, {"frequency_cm-1": 278, "symmetry": "Au (∥ b)", "relative_intensity": 22, "raman_active": false, "kinetic_energy": "O 68%, Ta 17%"}, {"frequency_cm-1": 308, "symmetry": "Bu (⊥ b)", "relative_intensity": 47, "raman_active": false, "kinetic_energy": "O 51%, Mo 31%, Ta 16%"}, {"frequency_cm-1": 323, "symmetry": "Au (∥ b)", "relative_intensity": 28, "raman_active": false, "kinetic_energy": "O 76%, Mo 23%"}, {"frequency_cm-1": 329, "symmetry": "Ag", "relative_intensity": null, "raman_active": true, "kinetic_energy": "O 93%"}, {"frequency_cm-1": 345, "symmetry": "Bu (⊥ b)", "relative_intensity": 66, "raman_active": false, "kinetic_energy": "O 76%, Mo 21%"}, {"frequency_cm-1": 376, "symmetry": "Bu (⊥ b)", "relative_intensity": 30, "raman_active": false, "kinetic_energy": "O 91%"}, {"frequency_cm-1": 406, "symmetry": "Bg", "relative_intensity": null, "raman_active": true, "kinetic_energy": "O 98%"}, {"frequency_cm-1": 413, "symmetry": "Ag", "relative_intensity": null, "raman_active": true, "kinetic_energy": "O 100%"}, {"frequency_cm-1": 448, "symmetry": "Ag", "relative_intensity": null, "raman_active": true, "kinetic_energy": "O 100%"}, {"frequency_cm-1": 524, "symmetry": "Bu (⊥ b)", "relative_intensity": 74, "raman_active": false, "kinetic_energy": "O 98%", "motion": "stretches Ta–O and Mo–O"}, {"frequency_cm-1": 558, "symmetry": "Au (∥ b)", "relative_intensity": 100, "raman_active": false, "kinetic_energy": "O 96%", "motion": "stretches Ta–O and Mo–O"}, {"frequency_cm-1": 596, "symmetry": "Bu (⊥ b)", "relative_intensity": 73, "raman_active": false, "kinetic_energy": "O 97%", "motion": "stretches Mo–O and Ta–O"}, {"frequency_cm-1": 632, "symmetry": "Ag", "relative_intensity": null, "raman_active": true, "kinetic_energy": "O 100%", "motion": "stretches Ta–O and Mo–O"}, {"frequency_cm-1": 664, "symmetry": "Bg", "relative_intensity": null, "raman_active": true, "kinetic_energy": "O 100%", "motion": "stretches Ta–O and Mo–O"}, {"frequency_cm-1": 823, "symmetry": "Ag", "relative_intensity": null, "raman_active": true, "kinetic_energy": "O 100%", "motion": "stretches Ta–O and Mo–O"}]}, "ground_state": {"method": "r²SCAN+U", "program": "dft", "energy_above_hull_meV_per_atom": 0, "magnetic_order": "antiferromagnetic"}, "notes_on_the_results": {"notes": ["The Born charges, as means over directions and each element's atoms, are 2.51 for Ca, 7.19 for Ta, 3.52 for Mo and −2.62 for O. A line's dipole needn't follow from the mean Born charges, since their principal values run from −4.57 to −1.47 for O."]}, "run_times": {"this_property": ["r²SCAN+U finite-difference Γ-point phonons with their ground state (20 atoms, 64 k-points, spin-polarised): 6.2 min on 16 vCPUs (AMD EPYC).", "r²SCAN+U single point with Berry-phase polarisation, 31 runs (20 atoms, 120 k-points, spin-polarised): 13 to 43 s each on 16 vCPUs (AMD EPYC), summing to 17 min.", "HSE06 single point (20 atoms, 24 k-points, spin-polarised): 20 s on 16 vCPUs (AMD EPYC).", "HSE06 DFPT permittivity and Born charges with their ground state (20 atoms, 24 k-points, further k-points of its own for the field's response, spin-polarised): 5.3 min on 32 vCPUs (AMD EPYC).", "Together these used 9.0 vCPU-hours."]}}